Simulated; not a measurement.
{"formula": "CuCN2", "space_group": "Cmcm", "property": "refractive index and optical absorption", "method": {"name": "r²SCAN by independent particles, moved to HSE06's gap, without excitons, local fields, phonons or spin–orbit coupling", "program": "dft", "known_error": "We have no test on magnets, and in our tests on 54 other crystals with direct gaps over 1.2 eV, it missed the refractive index measured below the gap by 3% on average."}, "notes": ["The onsets share the error of HSE06's gap. In our tests on 44 magnetic insulators of 3d metals, HSE06 missed the measured gap, mostly an edge of absorption, by 0.7 eV on average, and was usually too wide.", "The remaining notes are on the crystal's structure and ground state.", "A non-collinear magnetic order, of which none was calculated, may be lower.", "r²SCAN can choose the wrong magnetic order, or give one to a crystal that really has none."], "caution": "Some of these results are doubtful; see the notes after them.", "values": {"refractive_index_at_long_wavelengths": 2.78, "electronic_permittivity": 9.0, "refractive_index_at_589_nm": 3.93, "refractive_index_at_589_nm_by_polarisation": {"along a": 2.39, "along b": 1.97, "along c": 7.43}, "birefringence_at_long_wavelengths": 2.53, "birefringence_at_589_nm": 5.459, "abbe_number": null, "onset_of_direct_absorption_at_1_per_μm_eV": 2.29, "onset_above_band_gap_eV": 0.3, "onset_of_direct_absorption_at_10_per_μm_eV": 2.29, "direct_absorption_at_589_nm_per_μm": 0, "efficiency_of_an_ideal_solar_cell_0.5_μm_thick_by_direct_absorption_percent": 14.0}, "structure": {"cell": {"a": 2.971, "b": 6.276, "c": 9.409}, "sites": [["Cu", "4a", 0, 0, 0], ["C", "4c", 0, 0.3942, 0.25], ["N", "8f", 0, 0.3868, 0.1198]], "relaxed_in": "r²SCAN", "starting_structure": "a measured one from the Crystallography Open Database"}, "ground_state": {"method": "r²SCAN", "program": "dft", "energy_above_hull_meV_per_atom": 303, "magnetic_order": "antiferromagnetic"}, "notes_on_the_results": {"notes": ["Every transition is moved up by 1.49 eV, which makes the least direct gap 2.29 eV, as in HSE06. The band gap in HSE06 is 2.00 eV, and without phonons nothing is absorbed between the two.", "The transition across r²SCAN's least direct gap is allowed: its Kane energy 2|p|²/m is 2.40 eV, as a mean over polarisations (0.00 along a, 0.04 along b and 7.2 along c). Several states lie at each end, and the Kane energy is summed over those at one end.", "The polarisations' onsets lie close together: their spread, from where one reaches 1 per μm to where all do, is 0.07 eV.", "Up to 9 eV, the mean ε₂, smoothed, has peaks of 33 at 2.4 eV, 2.6 at 5.3 eV and 5.2 at 8.5 eV.", "The mean index doesn't rise from 656 nm to 486, where it is 3.45 and 3.29, so it has no Abbe number.", "The mean indices, the absorption, its onsets and the efficiency are from n and k averaged over the three principal polarisations, whose permittivities are the eigenvalues of the complex tensor. The electronic permittivity is the mean of those eigenvalues in the static limit, and so needn't be the mean index squared.", "Sunlight (AM1.5G) offers 14.6 mA/cm² above the band gap of 2.00 eV, of which a film 500 nm thick on a mirror, with no reflection at its front, absorbs 9.1 by direct transitions. With only the radiative loss of a perfect absorber with that gap, a film's efficiency would be 14.0%. That is as uncertain as the absorption near the edge.", "The shift exceeds the gap that it corrects, so the strength of the absorption near the edge is uncertain. Where that absorption is strong, the index is uncertain too, even at long wavelengths. In a magnet one shift for all transitions is crude, and those within an ion's own shell, which colour many such crystals, are missing. Local fields would lower the index and the absorption most for light polarised perpendicular to its layers. In our tests on four layered semiconductors, that index less the one within the layers was 0.2 to 0.6 too high, so a large birefringence may be half the real one, and a small one many times too small or of the wrong sign.", "The remaining notes are on the crystal's structure and ground state.", "Without a U, the gap in r²SCAN of a compound with moments on an open d shell can be several times too narrow."]}, "run_times": {"this_property": ["HSE06 single point with band energies (16 atoms, 48 k-points, bands at 2 k-points, spin-polarised): 32 s on 16 vCPUs (AMD EPYC).", "r²SCAN single point with independent-particle optics, 2 runs (16 atoms, 216 k-points, spin-polarised): 15 s (1 k-point for the optics, 21 empty bands) and 6.0 min (42 empty bands) on 16 vCPUs (AMD EPYC).", "Together these used 1.8 vCPU-hours."]}}